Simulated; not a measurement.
{"formula": "Pb2Sb2O7", "space_group": "Ima2", "property": "electronic permittivity and Born charges", "method": {"name": "HSE06 perturbation theory, with the ions held, on the structure from r²SCAN", "program": "dft", "known_error": "In our tests of HSE06 on 19 crystals without moments, the electronic permittivity was typically 2% from the measured one, and at worst 35% too low."}, "notes": ["Those differ slightly, which adds to the error of any difference between the runs, and can by itself fail a check.", "The indices and the reflectance, at normal incidence, hold well below the gap and above the vibrations, and the polarisability is by Clausius and Mossotti's relation. A single permittivity is a mean over directions, and the single index and the reflectance follow from the mean electronic permittivity. The principal indices are listed lowest first, and the birefringence is their spread.", "Tensors have x along a and y in the plane of a and b, and a Born tensor is that of the atom at its site's listed position, with a row for each direction of the field. An element's sites are numbered in the structure's order.", "The structure's stability wasn't tested in HSE06.", "The values leave out spin–orbit coupling.", "The remaining notes are on the crystal's structure and ground state.", "The gap in r²SCAN is typically 20 to 30% too narrow, by our tests."], "caution": "Some of these results are doubtful; see the notes after them.", "structure": {"cell": {"a": 10.47, "b": 7.903, "c": 7.505}, "sites": [["Pb", "4a", 0, 0, 0], ["Pb", "4b", 0.25, 0.2072, 0.2797], ["Sb", "4a", 0, 0, 0.5134], ["Sb", "4b", 0.25, 0.7477, 0.2613], ["O", "4b", 0.25, 0.6587, 0.5122], ["O", "8c", 0.0891, 0.2136, 0.5063], ["O", "8c", 0.1159, 0.577, 0.2132], ["O", "8c", 0.1215, 0.572, 0.8142]], "relaxed_in": "r²SCAN", "starting_structure": "a calculated one from the Materials Project"}, "values": {"electronic_permittivity": 4.7, "refractive_index": 2.17, "principal_refractive_indices": [2.158, 2.169, 2.179], "birefringence": 0.021, "reflectance_below_the_gap": 0.136, "electronic_polarisability_Å3_per_formula_unit": 20.5, "electronic_permittivity_tensor": [[4.66, 0, 0], [0, 4.75, 0], [0, 0, 4.71]], "born_charges_e": [{"site": "Pb1", "mean": 3.52, "tensor": [[2.9, 0.24, 0], [0.12, 3.96, 0], [0, 0, 3.71]]}, {"site": "Pb2", "mean": 3.27, "tensor": [[3.74, 0, 0], [0, 2.7, -0.49], [0, -0.56, 3.37]]}, {"site": "Sb1", "mean": 5.15, "tensor": [[5.29, 0.37, 0], [0.14, 4.78, 0], [0, 0, 5.38]]}, {"site": "Sb2", "mean": 5.31, "tensor": [[5.25, 0, 0], [0, 5.49, 0.13], [0, -0.04, 5.18]]}, {"site": "O1", "mean": -2.44, "tensor": [[-2.13, 0, 0], [0, -1.8, 0.1], [0, 0, -3.39]]}, {"site": "O2", "mean": -2.47, "tensor": [[-2.4, -0.18, 0.29], [-0.15, -2.91, -0.17], [0.31, -0.08, -2.12]]}, {"site": "O3", "mean": -2.45, "tensor": [[-2.53, -0.78, -0.33], [-0.77, -2.16, -0.25], [-0.39, -0.18, -2.65]]}, {"site": "O4", "mean": -2.48, "tensor": [[-2.59, -0.35, 0.55], [-0.41, -2.5, 0.21], [0.41, 0.22, -2.36]]}]}, "ground_state": {"method": "r²SCAN", "program": "dft", "energy_above_hull_meV_per_atom": 4, "magnetic_order": "none"}, "notes_on_the_results": {"notes": ["The field's k-mesh was a little too coarse. So HSE06's response is corrected by two thirds of the change that r²SCAN shows from that mesh to a converged one, since HSE06's electronic permittivity changed by about that share in our tests. Uncorrected, the mean electronic permittivity is 4.65."]}, "run_times": {"this_property": ["HSE06 single point (22 atoms, 16 k-points): 15 s on 16 vCPUs (AMD EPYC).", "HSE06 DFPT permittivity and Born charges with their ground state (22 atoms, 16 k-points): 12 min on 16 vCPUs (AMD EPYC).", "r²SCAN DFPT permittivity and Born charges with their ground state (22 atoms, 16 k-points): 3.2 min on 16 vCPUs (Intel Xeon).", "r²SCAN DFPT permittivity and Born charges with their ground state (22 atoms, 48 k-points, further k-points of its own for the field's response): 50 s on 4 vCPUs (Intel Xeon 6975P-C).", "Together these used 4.3 vCPU-hours."]}}